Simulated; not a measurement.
{"material": "amorphous Ta₂O₅ on Si", "family": "amorphous insulators on silicon, germanium and other cubic channels", "design": {"channel": "Si", "host": "Ta", "guest": null, "share": 0.1, "nitrogen": 0}, "what": "one periodic stack of amorphous Ta₂O₅ and Si(001), with two interfaces", "formula": "Ta30O91Si88", "method": "A stack is periodic, with two abrupt interfaces on Si(001), and has no native oxide, interlayer, hydrogen or fixed charge. The insulator has just enough extra anions to take the electrons of the faces' cut bonds. The insulator was melted and quenched between the faces by the learned potential PET-MAD, with every mass set to 25 u, under restraints that keep the channel whole, its back bonds free of anions, the anions apart and the film unpolarised. Then r²SCAN relaxed it for up to about eight steps at one k-point, with the channel's inner planes held, and lined up the two sides by the potentials at their atoms. The insulator's edges are medians over 6 cells of the glass alone, which PET-MAD quenched and r²SCAN relaxed. They are from PBE0 with 1/ε∞ of exact exchange, in one snapshot of PET-MAD's zero-point and 300 K vibrations. The channel's edges are HSE06's at r²SCAN's lattice, with the valence edge raised as spin–orbit coupling raises r²SCAN's. The code is our DFT code, but for the channel's lattice and spin–orbit shift and the glass's ε∞, which are VASP's.", "check_against_measurements": {"summary": "This method failed its check, against internal photoemission from one group on 12 channels and photoemission from seven groups on silicon. Between channels, a change in the insulator's conduction edge over the channel's valence edge was 0.68 eV off (root mean square), where 0.5 was allowed and predicting no change gives 0.70. A change of insulator was 0.69 eV off for electrons, against 0.64, and 0.87 for holes, against 0.92. Without silica, both were about twice as far off as predicting no change. Against internal photoemission, the conduction edges of insulators other than silica lay 0.5 eV too low on silicon, on average, and 0.5 eV too high on germanium. Barriers for holes were 0.7 eV too high on average, and Al₂O₃'s and HfO₂'s on silicon 0.9 to 2.3 eV too high. Nine of the alloy channels weren't compared, SiGe among them. The channel's gap, which the barrier for electrons subtracts, is unchecked, as are the density, the permittivity and the bonds.", "properties": {}}, "caveats": ["The potential feels no long-range field, and it sets where the ions near the interface end up, and so the interface's dipole. Melting eight pairs again in r²SCAN moved their mean barriers by up to 0.7 eV, and the standard errors leave that out.", "A stack has a gap if r²SCAN gives it over 0.3 eV at its one k-point. The others are averaged in, and the mean is unsound if they are the majority.", "By our own rule, a cell is partly crystallised if its cations' strongest Bragg peak is over half a perfect crystal's. Glassy ones have 0.15 to 0.4 of it, and some lie between.", "The hybrid's gaps of these glasses can miss those of real films by about 2 eV either way. Silica's is 9.9 eV against a measured 8.9 (Afanas'ev and Stesmans, 2000)."], "against_photoemission": "In this design's mean, the barrier for holes is 0.93 eV above one group's measured value.", "this_stack": {"electron_barrier_ev": 0.184, "hole_barrier_ev": 4.378, "r2scan_gap_at_one_k_point_ev": 0.166}, "mean_of_all_stacks": {"electron_barrier_ev": 0.481, "hole_barrier_ev": 4.081, "percent_with_a_gap": 60.0}, "partly_crystallised": false, "strongest_bragg_peak_of_the_cations": 0.383, "mean_atom_of_the_channel_faces": {"bonds_to_insulator_anions": 2.062, "bonds_to_insulator_cations": 0.0, "bonds_along_the_face": 0.0, "share_with_under_four_bonds": 0.0}, "largest_force_left_ev_angstrom": 0.068, "quench_ps": 13.8, "structure_from_learned_potential": {"lattice_angstrom": [[10.88, 0.0, 0.0], [0.0, 10.88, 0.0], [0.0, 0.0, 31.792]], "sites_fractional": [["Si", 0.9809, 0.974, 0.4242], ["Si", 0.2756, 0.27, 0.4271], ["Si", 0.9605, 0.4893, 0.4301], ["Si", 0.308, 0.7565, 0.4547], ["Si", 0.4698, 0.9939, 0.4284], ["Si", 0.7892, 0.2509, 0.4252], ["Si", 0.4922, 0.4693, 0.4248], ["Si", 0.769, 0.768, 0.4266], ["Si", 0.1208, 0.3829, 0.3912], ["Si", 0.3667, 0.1244, 0.3819], ["Si", 0.1272, 0.8685, 0.3843], ["Si", 0.373, 0.6324, 0.393], ["Si", 0.6315, 0.3576, 0.3846], ["Si", 0.8882, 0.1198, 0.3798], ["Si", 0.6212, 0.8829, 0.3891], ["Si", 0.8675, 0.6249, 0.3825], ["Si", 0.0091, 0.2566, 0.3423], ["Si", 0.2439, 0.9961, 0.3412], ["Si", 0.0006, 0.7483, 0.342], ["Si", 0.2492, 0.5052, 0.3466], ["Si", 0.4993, 0.2453, 0.3411], ["Si", 0.7476, 0.999, 0.3424], ["Si", 0.498, 0.7525, 0.3459], ["Si", 0.7453, 0.495, 0.3417], ["Si", 0.125, 0.125, 0.2994], ["Si", 0.375, 0.375, 0.2994], ["Si", 0.125, 0.625, 0.2994], ["Si", 0.375, 0.875, 0.2994], ["Si", 0.625, 0.125, 0.2994], ["Si", 0.875, 0.375, 0.2994], ["Si", 0.625, 0.625, 0.2994], ["Si", 0.875, 0.875, 0.2994], ["Si", 0.0, 0.0, 0.2567], ["Si", 0.25, 0.25, 0.2567], ["Si", 0.0, 0.5, 0.2567], ["Si", 0.25, 0.75, 0.2567], ["Si", 0.5, 0.0, 0.2567], ["Si", 0.75, 0.25, 0.2567], ["Si", 0.5, 0.5, 0.2567], ["Si", 0.75, 0.75, 0.2567], ["Si", 0.125, 0.375, 0.2139], ["Si", 0.375, 0.125, 0.2139], ["Si", 0.125, 0.875, 0.2139], ["Si", 0.375, 0.625, 0.2139], ["Si", 0.625, 0.375, 0.2139], ["Si", 0.875, 0.125, 0.2139], ["Si", 0.625, 0.875, 0.2139], ["Si", 0.875, 0.625, 0.2139], ["Si", 0.0, 0.25, 0.1711], ["Si", 0.25, 0.0, 0.1711], ["Si", 0.0, 0.75, 0.1711], ["Si", 0.25, 0.5, 0.1711], ["Si", 0.5, 0.25, 0.1711], ["Si", 0.75, 0.0, 0.1711], ["Si", 0.5, 0.75, 0.1711], ["Si", 0.75, 0.5, 0.1711], ["Si", 0.125, 0.125, 0.1283], ["Si", 0.375, 0.375, 0.1283], ["Si", 0.125, 0.625, 0.1283], ["Si", 0.375, 0.875, 0.1283], ["Si", 0.625, 0.125, 0.1283], ["Si", 0.875, 0.375, 0.1283], ["Si", 0.625, 0.625, 0.1283], ["Si", 0.875, 0.875, 0.1283], ["Si", 0.9986, 0.0021, 0.083], ["Si", 0.2511, 0.2493, 0.0846], ["Si", 0.9912, 0.5081, 0.0881], ["Si", 0.2445, 0.7568, 0.087], ["Si", 0.5017, 0.9995, 0.0839], ["Si", 0.7505, 0.2504, 0.084], ["Si", 0.4991, 0.5002, 0.0846], ["Si", 0.7478, 0.7529, 0.0834], ["Si", 0.1186, 0.3852, 0.049], ["Si", 0.3777, 0.125, 0.0402], ["Si", 0.1212, 0.8721, 0.0403], ["Si", 0.3739, 0.6373, 0.0464], ["Si", 0.6221, 0.3735, 0.0407], ["Si", 0.8783, 0.1303, 0.0384], ["Si", 0.6281, 0.8779, 0.0379], ["Si", 0.87, 0.6241, 0.041], ["Si", 0.9783, 0.2972, 0.0021], ["Si", 0.2681, 0.9793, 0.9995], ["Si", 0.0191, 0.7195, 0.9976], ["Si", 0.229, 0.5264, 0.009], ["Si", 0.5288, 0.2224, 0.9964], ["Si", 0.7412, 0.0196, 0.9936], ["Si", 0.4724, 0.7721, 0.9986], ["Si", 0.7563, 0.4866, 0.9967], ["O", 0.2125, 0.4676, 0.9067], ["O", 0.4727, 0.5203, 0.5499], ["O", 0.8546, 0.2891, 0.6552], ["Ta", 0.1366, 0.0424, 0.693], ["Ta", 0.0458, 0.3343, 0.7887], ["Ta", 0.0908, 0.7216, 0.6762], ["O", 0.9687, 0.0858, 0.6883], ["O", 0.2173, 0.5136, 0.554], ["Ta", 0.3638, 0.3885, 0.925], ["O", 0.175, 0.8072, 0.4725], ["O", 0.4819, 0.4149, 0.6567], ["O", 0.1778, 0.7072, 0.7307], ["Ta", 0.3828, 0.5594, 0.6615], ["Ta", 0.8607, 0.4016, 0.5746], ["O", 0.9445, 0.5523, 0.5634], ["O", 0.2642, 0.2389, 0.5587], ["O", 0.0059, 0.0158, 0.5488], ["Ta", 0.7963, 0.8278, 0.7204], ["O", 0.2622, 0.7025, 0.8167], ["O", 0.5102, 0.7036, 0.9553], ["O", 0.0678, 0.2931, 0.9618], ["O", 0.95, 0.7623, 0.9549], ["O", 0.271, 0.2476, 0.9047], ["O", 0.1289, 0.6193, 0.9862], ["Ta", 0.1891, 0.3679, 0.5845], ["O", 0.8691, 0.3722, 0.4385], ["O", 0.2542, 0.0029, 0.5212], ["Ta", 0.8181, 0.0615, 0.8109], ["Ta", 0.3685, 0.8156, 0.8437], ["Ta", 0.8743, 0.4357, 0.6889], ["O", 0.4856, 0.0486, 0.556], ["O", 0.0097, 0.0263, 0.4725], ["O", 0.921, 0.7079, 0.868], ["O", 0.2055, 0.0329, 0.9569], ["O", 0.7569, 0.4882, 0.5286], ["O", 0.0394, 0.9133, 0.8969], ["Ta", 0.5873, 0.423, 0.5267], ["Ta", 0.1144, 0.892, 0.522], ["Ta", 0.2803, 0.0938, 0.7903], ["O", 0.3859, 0.9421, 0.8033], ["O", 0.7103, 0.5456, 0.8668], ["O", 0.502, 0.732, 0.8664], ["Ta", 0.101, 0.3304, 0.9039], ["O", 0.4492, 0.6155, 0.7723], ["Ta", 0.1568, 0.0307, 0.8994], ["O", 0.4259, 0.1932, 0.7915], ["O", 0.6901, 0.3208, 0.5733], ["O", 0.8151, 0.9385, 0.7701], ["O", 0.2653, 0.2116, 0.4742], ["O", 0.5125, 0.2628, 0.5294], ["O", 0.696, 0.7096, 0.7521], ["O", 0.2077, 0.9982, 0.7438], ["O", 0.7443, 0.966, 0.691], ["O", 0.9691, 0.7863, 0.5192], ["O", 0.2924, 0.8986, 0.8859], ["O", 0.775, 0.718, 0.5691], ["O", 0.2075, 0.7794, 0.5576], ["Ta", 0.3681, 0.1294, 0.5155], ["O", 0.7056, 0.1113, 0.6259], ["O", 0.516, 0.639, 0.6899], ["O", 0.271, 0.3882, 0.6353], ["O", 0.4019, 0.6579, 0.6078], ["O", 0.3775, 0.3778, 0.4344], ["O", 0.7181, 0.7642, 0.9087], ["O", 0.9635, 0.5624, 0.4754], ["Ta", 0.8695, 0.8481, 0.9095], ["O", 0.6717, 0.1535, 0.8023], ["O", 0.1521, 0.8953, 0.6659], ["Ta", 0.5889, 0.5794, 0.7399], ["O", 0.6962, 0.5405, 0.9537], ["O", 0.4801, 0.4935, 0.8998], ["O", 0.9142, 0.269, 0.5346], ["O", 0.2409, 0.1572, 0.6671], ["O", 0.806, 0.9663, 0.951], ["O", 0.4662, 0.2096, 0.7113], ["Ta", 0.57, 0.2385, 0.7612], ["O", 0.1001, 0.3256, 0.8426], ["O", 0.3724, 0.8783, 0.9856], ["O", 0.2009, 0.0742, 0.8392], ["O", 0.7875, 0.1656, 0.4679], ["O", 0.9218, 0.4664, 0.8093], ["O", 0.7423, 0.0735, 0.544], ["Ta", 0.2646, 0.6021, 0.7658], ["O", 0.5767, 0.4057, 0.7646], ["O", 0.4766, 0.077, 0.4715], ["O", 0.7294, 0.4906, 0.7114], ["O", 0.4788, 0.1903, 0.6198], ["O", 0.2147, 0.6298, 0.6519], ["O", 0.5638, 0.4736, 0.4712], ["O", 0.3882, 0.8763, 0.4433], ["O", 0.3209, 0.5117, 0.7142], ["Ta", 0.6111, 0.1506, 0.5759], ["O", 0.8718, 0.875, 0.4341], ["O", 0.4783, 0.2781, 0.9527], ["O", 0.7645, 0.7362, 0.6658], ["O", 0.633, 0.1204, 0.9826], ["O", 0.3215, 0.4489, 0.9787], ["Ta", 0.8794, 0.5437, 0.8603], ["O", 0.9364, 0.1781, 0.7981], ["O", 0.1743, 0.2235, 0.7673], ["Ta", 0.3258, 0.6501, 0.5548], ["Ta", 0.6004, 0.6288, 0.91], ["O", 0.7493, 0.7061, 0.4738], ["O", 0.9551, 0.4421, 0.8993], ["Ta", 0.7949, 0.1319, 0.6762], ["O", 0.1598, 0.477, 0.7789], ["O", 0.0252, 0.3496, 0.5977], ["O", 0.9952, 0.7558, 0.624], ["O", 0.3683, 0.692, 0.4981], ["O", 0.9741, 0.5765, 0.6777], ["O", 0.8269, 0.9757, 0.8607], ["O", 0.9601, 0.804, 0.7142], ["Ta", 0.8467, 0.6719, 0.6196], ["Ta", 0.889, 0.1107, 0.5157], ["O", 0.9608, 0.361, 0.7312], ["Ta", 0.3944, 0.2611, 0.6613], ["Ta", 0.8643, 0.6532, 0.5159], ["O", 0.7054, 0.2017, 0.7199], ["O", 0.8625, 0.3831, 0.9869], ["O", 0.8069, 0.4954, 0.6253], ["O", 0.044, 0.1582, 0.8967]]}, "structure_after_r2scan": {"lattice_angstrom": [[10.88, 0.0, 0.0], [0.0, 10.88, 0.0], [0.0, 0.0, 31.792]], "sites_fractional": [["Si", 0.9909, 0.9653, 0.4233], ["Si", 0.2806, 0.2666, 0.4264], ["Si", 0.9649, 0.4847, 0.4292], ["Si", 0.3023, 0.7545, 0.4481], ["Si", 0.471, 0.9886, 0.4271], ["Si", 0.7953, 0.2472, 0.4244], ["Si", 0.4986, 0.46, 0.4244], ["Si", 0.7757, 0.7649, 0.4262], ["Si", 0.1255, 0.3801, 0.3913], ["Si", 0.3677, 0.1199, 0.3811], ["Si", 0.1438, 0.8535, 0.3871], ["Si", 0.3831, 0.624, 0.3929], ["Si", 0.6359, 0.351, 0.384], ["Si", 0.8951, 0.115, 0.3804], ["Si", 0.6257, 0.8801, 0.3896], ["Si", 0.8728, 0.6225, 0.3822], ["Si", 0.0098, 0.2563, 0.3422], ["Si", 0.2404, 0.9927, 0.3412], ["Si", 0.0039, 0.7514, 0.3422], ["Si", 0.2519, 0.5045, 0.3462], ["Si", 0.4991, 0.2438, 0.3408], ["Si", 0.7496, 0.9992, 0.3426], ["Si", 0.5001, 0.7518, 0.3456], ["Si", 0.7463, 0.4944, 0.3418], ["Si", 0.125, 0.125, 0.2994], ["Si", 0.375, 0.375, 0.2994], ["Si", 0.125, 0.625, 0.2994], ["Si", 0.375, 0.875, 0.2994], ["Si", 0.625, 0.125, 0.2994], ["Si", 0.875, 0.375, 0.2994], ["Si", 0.625, 0.625, 0.2994], ["Si", 0.875, 0.875, 0.2994], ["Si", 0.0, 0.0, 0.2567], ["Si", 0.25, 0.25, 0.2567], ["Si", 0.0, 0.5, 0.2567], ["Si", 0.25, 0.75, 0.2567], ["Si", 0.5, 0.0, 0.2567], ["Si", 0.75, 0.25, 0.2567], ["Si", 0.5, 0.5, 0.2567], ["Si", 0.75, 0.75, 0.2567], ["Si", 0.125, 0.375, 0.2139], ["Si", 0.375, 0.125, 0.2139], ["Si", 0.125, 0.875, 0.2139], ["Si", 0.375, 0.625, 0.2139], ["Si", 0.625, 0.375, 0.2139], ["Si", 0.875, 0.125, 0.2139], ["Si", 0.625, 0.875, 0.2139], ["Si", 0.875, 0.625, 0.2139], ["Si", 0.0, 0.25, 0.1711], ["Si", 0.25, 0.0, 0.1711], ["Si", 0.0, 0.75, 0.1711], ["Si", 0.25, 0.5, 0.1711], ["Si", 0.5, 0.25, 0.1711], ["Si", 0.75, 0.0, 0.1711], ["Si", 0.5, 0.75, 0.1711], ["Si", 0.75, 0.5, 0.1711], ["Si", 0.125, 0.125, 0.1283], ["Si", 0.375, 0.375, 0.1283], ["Si", 0.125, 0.625, 0.1283], ["Si", 0.375, 0.875, 0.1283], ["Si", 0.625, 0.125, 0.1283], ["Si", 0.875, 0.375, 0.1283], ["Si", 0.625, 0.625, 0.1283], ["Si", 0.875, 0.875, 0.1283], ["Si", 0.9984, 0.0021, 0.0833], ["Si", 0.2508, 0.2493, 0.0849], ["Si", 0.9918, 0.5072, 0.088], ["Si", 0.2447, 0.7565, 0.087], ["Si", 0.501, 0.9994, 0.084], ["Si", 0.7504, 0.2505, 0.0841], ["Si", 0.4989, 0.4999, 0.0849], ["Si", 0.7478, 0.7527, 0.0838], ["Si", 0.1189, 0.3836, 0.0486], ["Si", 0.3753, 0.1242, 0.0401], ["Si", 0.1198, 0.8721, 0.0403], ["Si", 0.374, 0.6358, 0.0464], ["Si", 0.6204, 0.3731, 0.0408], ["Si", 0.8785, 0.13, 0.0383], ["Si", 0.6276, 0.8768, 0.0382], ["Si", 0.8689, 0.6241, 0.0412], ["Si", 0.9768, 0.2971, 0.0025], ["Si", 0.2677, 0.9769, 1.0], ["Si", 0.0183, 0.719, 0.9986], ["Si", 0.2274, 0.527, 0.0095], ["Si", 0.5279, 0.2201, 0.9978], ["Si", 0.7397, 0.0192, 0.9949], ["Si", 0.472, 0.7718, 0.9996], ["Si", 0.7559, 0.4858, 0.9979], ["O", 0.211, 0.4624, 0.9052], ["O", 0.4771, 0.5125, 0.5479], ["O", 0.8571, 0.2942, 0.6481], ["Ta", 0.1414, 0.0444, 0.6903], ["Ta", 0.0427, 0.3312, 0.7875], ["Ta", 0.0919, 0.7245, 0.6732], ["O", 0.9737, 0.0909, 0.6855], ["O", 0.2195, 0.5104, 0.5501], ["Ta", 0.3626, 0.385, 0.9255], ["O", 0.1744, 0.7993, 0.473], ["O", 0.4897, 0.4114, 0.659], ["O", 0.1727, 0.7048, 0.7289], ["Ta", 0.385, 0.5565, 0.657], ["Ta", 0.8628, 0.3935, 0.5784], ["O", 0.9433, 0.5503, 0.5674], ["O", 0.2726, 0.2355, 0.5575], ["O", 0.0065, 0.0093, 0.5494], ["Ta", 0.7966, 0.8294, 0.7178], ["O", 0.2628, 0.6972, 0.8143], ["O", 0.5105, 0.7038, 0.9558], ["O", 0.0621, 0.2908, 0.9607], ["O", 0.9491, 0.7628, 0.9554], ["O", 0.2678, 0.2424, 0.9053], ["O", 0.1271, 0.6189, 0.9862], ["Ta", 0.1973, 0.3669, 0.5816], ["O", 0.8713, 0.3702, 0.439], ["O", 0.2579, 0.9976, 0.5214], ["Ta", 0.8191, 0.0566, 0.8096], ["Ta", 0.3682, 0.81, 0.8418], ["Ta", 0.8747, 0.4374, 0.6863], ["O", 0.4872, 0.042, 0.556], ["O", 0.019, 0.0154, 0.4732], ["O", 0.9198, 0.7062, 0.8686], ["O", 0.2065, 0.0291, 0.9563], ["O", 0.763, 0.4813, 0.5309], ["O", 0.0391, 0.9142, 0.8969], ["Ta", 0.5937, 0.4161, 0.5257], ["Ta", 0.1149, 0.889, 0.5201], ["Ta", 0.2836, 0.0926, 0.7889], ["O", 0.3851, 0.9396, 0.802], ["O", 0.711, 0.5448, 0.8672], ["O", 0.5007, 0.7293, 0.8662], ["Ta", 0.0984, 0.3276, 0.9033], ["O", 0.4484, 0.6152, 0.7693], ["Ta", 0.1592, 0.0296, 0.8989], ["O", 0.4275, 0.1937, 0.7889], ["O", 0.6929, 0.3132, 0.5738], ["O", 0.8227, 0.9318, 0.7699], ["O", 0.2654, 0.2042, 0.4735], ["O", 0.5198, 0.2535, 0.5285], ["O", 0.6897, 0.7156, 0.749], ["O", 0.2094, 0.0005, 0.7414], ["O", 0.7463, 0.9749, 0.6925], ["O", 0.9752, 0.775, 0.5212], ["O", 0.2875, 0.8919, 0.883], ["O", 0.7725, 0.7166, 0.5672], ["O", 0.2127, 0.7749, 0.556], ["Ta", 0.3707, 0.1235, 0.5139], ["O", 0.7129, 0.105, 0.624], ["O", 0.5166, 0.6388, 0.6866], ["O", 0.2837, 0.392, 0.6319], ["O", 0.4063, 0.6511, 0.605], ["O", 0.3834, 0.3717, 0.4375], ["O", 0.7179, 0.763, 0.9089], ["O", 0.9706, 0.5539, 0.4761], ["Ta", 0.8688, 0.8487, 0.9105], ["O", 0.6716, 0.1456, 0.798], ["O", 0.1573, 0.8954, 0.664], ["Ta", 0.5876, 0.5814, 0.7368], ["O", 0.6956, 0.5402, 0.9544], ["O", 0.4796, 0.4919, 0.9012], ["O", 0.914, 0.2602, 0.538], ["O", 0.2468, 0.159, 0.6652], ["O", 0.8041, 0.9654, 0.9516], ["O", 0.4725, 0.1997, 0.7091], ["Ta", 0.5735, 0.2379, 0.7584], ["O", 0.0982, 0.3247, 0.841], ["O", 0.3719, 0.8767, 0.9855], ["O", 0.2079, 0.0771, 0.8387], ["O", 0.7954, 0.1648, 0.4683], ["O", 0.9216, 0.4642, 0.8078], ["O", 0.7451, 0.0627, 0.5423], ["Ta", 0.2623, 0.5989, 0.7628], ["O", 0.5775, 0.4051, 0.7618], ["O", 0.4807, 0.0729, 0.4706], ["O", 0.7346, 0.4964, 0.711], ["O", 0.4886, 0.1885, 0.6187], ["O", 0.2174, 0.6329, 0.65], ["O", 0.5755, 0.4654, 0.4702], ["O", 0.3899, 0.8744, 0.445], ["O", 0.321, 0.5156, 0.7109], ["Ta", 0.6154, 0.1421, 0.5733], ["O", 0.878, 0.8711, 0.4359], ["O", 0.4751, 0.2759, 0.9539], ["O", 0.7651, 0.7432, 0.6632], ["O", 0.6323, 0.1198, 0.9827], ["O", 0.3176, 0.45, 0.9777], ["Ta", 0.8789, 0.5432, 0.859], ["O", 0.9343, 0.1781, 0.7971], ["O", 0.1726, 0.221, 0.7666], ["Ta", 0.3284, 0.6477, 0.5502], ["Ta", 0.5998, 0.6273, 0.911], ["O", 0.7566, 0.7001, 0.4737], ["O", 0.9531, 0.4393, 0.8975], ["Ta", 0.8003, 0.1353, 0.6733], ["O", 0.1604, 0.4718, 0.776], ["O", 0.0352, 0.3499, 0.5971], ["O", 0.9949, 0.7571, 0.6221], ["O", 0.3645, 0.6843, 0.4941], ["O", 0.9758, 0.576, 0.6749], ["O", 0.8254, 0.9757, 0.8602], ["O", 0.9606, 0.8062, 0.711], ["Ta", 0.8457, 0.672, 0.6166], ["Ta", 0.8934, 0.1045, 0.5153], ["O", 0.9602, 0.3605, 0.7283], ["Ta", 0.4026, 0.259, 0.6595], ["Ta", 0.8696, 0.6434, 0.5151], ["O", 0.713, 0.2139, 0.7159], ["O", 0.8617, 0.3832, 0.987], ["O", 0.7964, 0.4993, 0.6252], ["O", 0.0438, 0.1549, 0.8948]]}, "definitions": "The barrier for holes is the channel's valence edge less the insulator's, and that for electrons is the insulator's conduction edge less the channel's. By our own rule, the glass's valence edge passes over one filled level for every 20 anions, which in oxides usually puts it 0.2 to 0.7 eV under the highest, and with nitrogen can put it further. Its conduction edge passes over up to as many empty levels that are spread over fewer than ten atoms.", "run_times": ["r²SCAN and HSE06 on the channel's crystal in our DFT code (8 atoms): 26 s on 16 vCPUs (Intel Xeon).", "melt, quench and vibrations of the glass with PET-MAD, 6 runs (98 atoms): 900 to 1,981 s each on 4 vCPUs (AMD EPYC, Intel Xeon).", "r²SCAN relaxation of the glass in our DFT code, 6 runs (98 atoms): 135 to 507 s each on 16 vCPUs (AMD EPYC, Intel Xeon).", "levels of the glass in our DFT code, once with HSE06 and twice with dielectric-dependent PBE0, 6 runs (98 atoms): 205 to 414 s each on 16 vCPUs (AMD EPYC).", "melt and quench of the insulator on the channel with PET-MAD, 10 runs (209 atoms): 581 to 1,205 s each on 16 vCPUs (AMD EPYC, Intel Xeon).", "r²SCAN relaxation of the stack in our DFT code, 10 runs (209 atoms): 126 to 290 s each on 16 vCPUs (AMD EPYC, Intel Xeon)."]}